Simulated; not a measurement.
{"formula": "NaI", "space_group": "Fm-3m", "property": "the optical frequencies, with the atoms that move in each", "method": {"name": "lattice dynamics at Γ, starting from the crystal as relaxed in AM05", "program": "VASP 6.6.1", "run_in": "AM05", "as_run": ["VASP calculated the vibrations at Γ from displacements in AM05, for the relaxed crystal."], "in_general": "The harmonic frequencies at the zone centre of the primitive cell are calculated in the ground state's own method and magnetic order, for a metal or an insulator. They leave out the longitudinal shift, anharmonicity and the rest of the zone, so they can't show that a crystal is stable. Against 15 or more crystals' measurements, r²SCAN's and HSE06's highest frequency was typically 2 or 3% off, more if soft. Our DFT code gives the force constants, or VASP the forces on displaced atoms, from which our own scripts take them. The scripts impose the crystal's symmetry and the acoustic sum rule, and find the modes."}, "notes": ["VASP calculated the vibrations at Γ from displacements in AM05, for the relaxed crystal."], "structure": {"cell": {"a": 6.513}, "sites": [["Na", "4a", 0, 0, 0], ["I", "4b", 0.5, 0.5, 0.5]], "relaxed_in": "AM05", "starting_structure": "a measured one from the Crystallography Open Database"}, "values": {"lowest_optical_vibration_at_Γ_in_cm⁻¹": 103, "highest_vibration_at_Γ_without_the_longitudinal_shift_in_cm⁻¹": 103}, "notes_on_the_results": {"notes": ["Optical vibrations at Γ in cm⁻¹: 103 (×3). Its kinetic energy is 85% Na and 15% I. In a polar crystal these are the transverse frequencies.", "Each element's frequency in cm⁻¹, if one of its atoms moved in every primitive cell, all in step, with the other atoms held, as a root mean square over sites and directions: Na 95 and I 40. The root mean square of all the frequencies at Γ, with the three acoustic ones as zero, is 73 cm⁻¹."]}, "run_times": {"this_calculation": ["VASP, AM05 forces in one displaced cell for Γ phonons, 2 runs (2 atoms, 5×5×5 k-mesh): 24 to 28 s each on 16 vCPUs (AMD EPYC)."]}}